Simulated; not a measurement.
{"formula": "BaCo3V2O8(OH)2", "space_group": "R-3m", "property": "band gap", "method": {"name": "HSE06, without phonons or spin–orbit coupling", "program": "dft", "known_error": "In our tests on 44 magnetic insulators of 3d metals, HSE06 missed the measured gap, mostly an edge of absorption, by 0.7 eV on average, and was usually too wide."}, "notes": ["Whether the gap is direct is judged in the zone of the magnetic cell, which is twice as large as the crystal's primitive cell and folds its bands.", "Excitations within a partly filled d shell can absorb light far below this gap.", "The remaining notes are on the crystal's structure and ground state.", "r²SCAN+U can choose the wrong magnetic order, or give one to a crystal that really has none."], "values": {"band_gap_eV": 3.82, "gap_type": "indirect, but nearly direct", "least_direct_gap_eV": 3.83, "sizes_of_the_largest_moments_within_atomic_spheres_μB": {"Co": 2.56}}, "structure": {"cell": {"a": 5.911, "c": 21.1}, "sites": [["Ba", "3a", 0, 0, 0], ["Co", "9d", 0.5, 0, 0.5], ["V", "6c", 0, 0, 0.4134], ["O", "6c", 0, 0, 0.2126], ["O", "6c", 0, 0, 0.3345], ["O", "18h", 0.162, 0.838, 0.5612], ["H", "6c", 0, 0, 0.2596]], "relaxed_in": "r²SCAN+U (U = 2.3 eV on Co and 1 eV on V)", "starting_structure": "a measured one from the Crystallography Open Database"}, "ground_state": {"method": "r²SCAN+U", "program": "dft", "energy_above_hull_meV_per_atom": 0, "band_gap_eV": 2.82, "magnetic_order": "antiferromagnetic"}, "run_times": {"this_property": ["HSE06 single point with band energies (36 atoms, 18 k-points, bands at 7 k-points, spin-polarised): 4.9 min on 16 vCPUs (AMD EPYC)."]}}